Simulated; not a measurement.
{"formula": "LaIn2Ga", "space_group": "P4/mmm", "property": "optical response and colour of a metal", "method": {"name": "r²SCAN", "program": "dft", "known_error": "In our tests on 21 metals, its reflectance near 633 nm missed the measured one by 4 percentage points in the median, but by 19 to 28 in copper, TiN and AuAl₂, and in an earlier test by 38 in VN."}, "notes": ["The spectrum is that of independent particles, without local fields or spin–orbit coupling. The free electrons' damping isn't calculated, but taken as 0.1 eV. The transitions between bands are smeared by 0.1 eV, and their lifetimes, which would smooth peaks and dips, are left out.", "A reflectance is a flat surface's at normal incidence, and the colour is that of its mirror reflection in daylight. They and ε are means over polarisations. The film is free-standing and has that mean ε, and the sunlight is AM1.5G. The sphere is far smaller than the wavelength, and a value for a range is a mean over photon energy.", "r²SCAN misplaces the f levels of La, so the transitions from or to them are unreliable.", "The lowest plasmon is taken as the first energy at which ε₁ rises through zero with an ε₂ under 2, or under 5 if that zero is sharp. The strongest peak of energy loss can lie far higher. Over 8 eV ε₁ often grazes zero, so the plasmon can be many eV wide, and another zero could have counted. Its energy hasn't been tested against measurement."], "structure": {"cell": {"a": 4.598, "c": 4.809}, "sites": [["La", "1a", 0, 0, 0], ["In", "2e", 0, 0.5, 0.5], ["Ga", "1c", 0.5, 0.5, 0]], "relaxed_in": "r²SCAN", "starting_structure": "a calculated one from the Alexandria database"}, "values": {"unscreened_plasma_energy_of_free_electrons_eV": 5.86, "least_unscreened_plasma_energy_over_polarisations_eV": 5.44, "polarisation_of_plasmon_and_onset": "across c", "lowest_plasmon_eV": 12.27, "interband_onset_eV": null, "reflectance_percent": {"450 nm": 71, "550 nm": 74, "633 nm": 74, "650 nm": 74}, "permittivity_at_633_nm": {"ε1": -20, "ε2": 25}, "interband_ε2": {"0.5 eV": 44, "0.75 eV": 27, "1 eV": 47, "1.25 eV": 42, "1.5 eV": 35, "2 eV": 23, "3 eV": 6.4, "5 eV": 8.1}, "plasmonic_quality_−ε1/ε2_at_633_nm": 0.81, "colour_CIELAB": {"L*": 89, "a*": -1, "b*": 2, "C*": 2}, "sunlight_absorbed_by_an_opaque_piece_percent": 28, "daylight_through_a_10_nm_film_percent": 20, "width_of_hyperbolic_range_eV": 0.0, "absorption_of_a_small_sphere_in_water_um2_per_um3": {"400 to 700 nm": 15, "700 to 1350 nm": 3.4}, "mean_interband_ε2_from_800_to_2500_nm": 37}, "ground_state": {"method": "r²SCAN", "program": "dft", "energy_above_hull_meV_per_atom": 92, "magnetic_order": "none"}, "notes_on_the_results": {"notes": ["The free electrons' plasma energy is 5.86 eV (6.1 across c and 5.4 along c). The plasmon is given for light polarised across c, where the crystal conducts best. With the transitions between bands, the lowest plasmon lies at 12.27 eV, where that polarisation's ε₁ rises through zero and ε₂, with the free electrons' part, is 0.19.", "Up to 8 eV, the mean ε₂ of the transitions between bands has local peaks of 46 at 1.1 eV and 8.7 at 4.6 eV. For light polarised across c, the ε₂ of the transitions between bands is already over 1 at 0.3 eV, the lowest energy that is looked at, so no onset is given. A clear window, in which it stays under 1 just above the plasmon, is looked for only where the plasmon lies under 5 eV.", "Between 0.5 and 5 eV, a small sphere of it in water absorbs with its most prominent peak at 3.80 eV, where its cross-section for each volume is 62 μm² per μm³ and ε is −2.4 + 6.1i for the polarisation that absorbs most. The sphere's plasmon needs ε₁ near −3.5 and a small ε₂."]}, "run_times": {"this_property": ["r²SCAN single point with independent-particle optics (4 atoms, 588 k-points, 294-point k-mesh for the optics, 67 bands, k·p interpolation between the k-points): 37 s on 4 vCPUs (AMD EPYC)."]}}